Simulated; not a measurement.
{"material": "amorphous Hf₀.₉Si₀.₁O₂ on Ge₇Sn", "family": "amorphous insulators on silicon, germanium and other cubic channels", "design": {"channel": "Ge7Sn", "host": "Hf", "guest": "Si", "share": 0.1, "nitrogen": 0}, "what": "one cell of amorphous Hf₀.₉Si₀.₁O₂", "formula": "Hf30O66Si3", "method": "Quenched from the melt with the learned potential PET-MAD, which also gave the vibrations, and relaxed with its cell in r²SCAN (our DFT code). The gap with vibrations is from one snapshot, so its difference from the gap at rest is noisy. A gap is at Γ. It passes over one filled level for every 20 anions, and up to as many empty ones that are spread over fewer than ten atoms. The optical permittivity is from r²SCAN in VASP.", "check_against_measurements": {"summary": "This method failed its check, against internal photoemission from one group on 12 channels and photoemission from seven groups on silicon. Between channels, a change in the insulator's conduction edge over the channel's valence edge was 0.68 eV off (root mean square), where 0.5 was allowed and predicting no change gives 0.70. A change of insulator was 0.69 eV off for electrons, against 0.64, and 0.87 for holes, against 0.92. Without silica, both were about twice as far off as predicting no change. Against internal photoemission, the conduction edges of insulators other than silica lay 0.5 eV too low on silicon, on average, and 0.5 eV too high on germanium. Barriers for holes were 0.7 eV too high on average, and Al₂O₃'s and HfO₂'s on silicon 0.9 to 2.3 eV too high. Nine of the alloy channels weren't compared, SiGe among them. The channel's gap, which the barrier for electrons subtracts, is unchecked, as are the density, the permittivity and the bonds.", "properties": {}}, "caveats": ["By our own rule, a cell is partly crystallised if its cations' strongest Bragg peak is over half a perfect crystal's. Glassy ones have 0.15 to 0.4 of it, and some lie between.", "The hybrid's gaps of these glasses can miss those of real films by about 2 eV either way. Silica's is 9.9 eV against a measured 8.9 (Afanas'ev and Stesmans, 2000)."], "quench_ps": 13.8, "partly_crystallised": false, "density_g_cm3": 7.673, "optical_permittivity_zz": 3.608, "gap_ev": {"r2scan": 4.45, "hse06": 5.526, "dielectric_dependent_pbe0": 6.54, "dielectric_dependent_pbe0_with_vibrations": 6.087}, "cations": {"Hf": {"anions_around": 6.067, "median_bond_angstrom": 2.095}, "Si": {"anions_around": 4.0, "median_bond_angstrom": 1.628}}, "largest_force_left_ev_angstrom": 0.049, "structure_from_learned_potential": {"lattice_angstrom": [[11.205, 0.0, 0.0], [0.0, 11.205, 0.0], [0.0, 0.0, 11.205]], "sites_fractional": [["Hf", 0.7142, 0.4868, 0.6663], ["O", 0.878, 0.4241, 0.6339], ["O", 0.3253, 0.5495, 0.8954], ["O", 0.3095, 0.0105, 0.8454], ["Hf", 0.3035, 0.8866, 0.4373], ["Hf", 0.7257, 0.6295, 0.914], ["Hf", 0.3808, 0.2236, 0.4041], ["Hf", 0.3809, 0.548, 0.5777], ["O", 0.9073, 0.6209, 0.8824], ["O", 0.6729, 0.9304, 0.1331], ["O", 0.6837, 0.6591, 0.7283], ["Hf", 0.1152, 0.6549, 0.3927], ["O", 0.3885, 0.3676, 0.5392], ["O", 0.1378, 0.8442, 0.363], ["O", 0.1667, 0.4251, 0.0922], ["Hf", 0.9905, 0.9595, 0.3697], ["Hf", 0.346, 0.0237, 0.681], ["O", 0.765, 0.0924, 0.5789], ["Hf", 0.736, 0.3107, 0.9708], ["O", 0.7783, 0.6394, 0.0875], ["O", 0.8893, 0.5985, 0.3173], ["O", 0.6769, 0.827, 0.5123], ["O", 0.173, 0.5867, 0.2388], ["O", 0.474, 0.0849, 0.0614], ["O", 0.2227, 0.5264, 0.6814], ["Hf", 0.5676, 0.7673, 0.6442], ["O", 0.9265, 0.881, 0.522], ["O", 0.7361, 0.8099, 0.9362], ["Hf", 0.823, 0.7287, 0.4432], ["Hf", 0.0304, 0.9232, 0.6585], ["Hf", 0.2451, 0.6692, 0.7932], ["O", 0.7151, 0.4539, 0.8532], ["O", 0.5103, 0.6467, 0.5035], ["O", 0.2456, 0.2019, 0.9981], ["Hf", 0.4863, 0.4572, 0.8949], ["Hf", 0.9044, 0.4595, 0.4536], ["O", 0.8387, 0.2414, 0.8243], ["Hf", 0.1948, 0.352, 0.7283], ["O", 0.3589, 0.3175, 0.7944], ["O", 0.5594, 0.2835, 0.9067], ["Hf", 0.8777, 0.2413, 0.2229], ["O", 0.1684, 0.6857, 0.9676], ["O", 0.8798, 0.8351, 0.3037], ["O", 0.7512, 0.5643, 0.5036], ["O", 0.4147, 0.5954, 0.1895], ["Si", 0.9054, 0.115, 0.8567], ["Hf", 0.503, 0.2799, 0.6681], ["O", 0.7262, 0.1906, 0.1217], ["O", 0.0823, 0.4699, 0.4176], ["O", 0.5008, 0.1614, 0.5275], ["O", 0.0648, 0.2786, 0.6188], ["O", 0.2709, 0.6597, 0.4763], ["Hf", 0.4915, 0.4007, 0.1983], ["O", 0.109, 0.7884, 0.7642], ["O", 0.682, 0.7102, 0.2857], ["Hf", 0.6239, 0.0136, 0.5198], ["Hf", 0.0876, 0.2727, 0.0157], ["O", 0.8972, 0.8599, 0.7797], ["O", 0.6533, 0.4232, 0.0994], ["O", 0.651, 0.9024, 0.7363], ["O", 0.4196, 0.8242, 0.3253], ["O", 0.4566, 0.913, 0.5779], ["O", 0.1904, 0.2504, 0.4123], ["O", 0.0014, 0.1217, 0.96], ["O", 0.0623, 0.0659, 0.5068], ["O", 0.3222, 0.0529, 0.3977], ["Hf", 0.1611, 0.3933, 0.276], ["O", 0.5839, 0.4996, 0.3149], ["Hf", 0.8616, 0.2343, 0.6218], ["Hf", 0.5098, 0.676, 0.3209], ["O", 0.3356, 0.3783, 0.2974], ["Hf", 0.7407, 0.5355, 0.228], ["O", 0.9118, 0.0754, 0.2721], ["Hf", 0.2725, 0.5639, 0.0749], ["O", 0.0577, 0.2633, 0.2071], ["O", 0.5159, 0.4734, 0.7015], ["O", 0.6775, 0.3107, 0.6355], ["Hf", 0.6002, 0.0796, 0.1825], ["O", 0.7899, 0.0316, 0.8859], ["O", 0.3969, 0.6985, 0.7041], ["Hf", 0.7962, 0.814, 0.14], ["O", 0.9031, 0.2732, 0.4538], ["O", 0.8143, 0.3895, 0.2994], ["O", 0.6258, 0.0338, 0.3535], ["O", 0.0943, 0.3612, 0.8605], ["O", 0.9773, 0.6559, 0.5105], ["O", 0.8957, 0.3269, 0.0573], ["O", 0.5529, 0.6085, 0.9458], ["Hf", 0.0021, 0.7556, 0.9156], ["O", 0.504, 0.2327, 0.27], ["O", 0.2526, 0.171, 0.6224], ["Hf", 0.3971, 0.155, 0.9248], ["O", 0.4832, 0.122, 0.7512], ["O", 0.3997, 0.413, 0.0483], ["Si", 0.136, 0.188, 0.53], ["O", 0.2131, 0.9175, 0.6048], ["O", 0.9683, 0.082, 0.7269], ["Si", 0.7627, 0.9019, 0.8285], ["O", 0.9492, 0.8423, 0.0573]]}, "structure_after_r2scan": {"lattice_angstrom": [[10.948, 0.024, -0.081], [0.024, 11.472, 0.097], [-0.081, 0.097, 11.194]], "sites_fractional": [["Hf", 0.7139, 0.4881, 0.6675], ["O", 0.8798, 0.4228, 0.6368], ["O", 0.3204, 0.5413, 0.8889], ["O", 0.3106, 0.0138, 0.8486], ["Hf", 0.3049, 0.8963, 0.4359], ["Hf", 0.7237, 0.631, 0.9131], ["Hf", 0.382, 0.2225, 0.4002], ["Hf", 0.3782, 0.5408, 0.5722], ["O", 0.9085, 0.6242, 0.8793], ["O", 0.6866, 0.942, 0.1318], ["O", 0.6821, 0.6577, 0.7267], ["Hf", 0.111, 0.6554, 0.3814], ["O", 0.3902, 0.3644, 0.5343], ["O", 0.139, 0.8439, 0.3629], ["O", 0.1644, 0.4222, 0.09], ["Hf", 0.9898, 0.9593, 0.3713], ["Hf", 0.3485, 0.0252, 0.685], ["O", 0.7638, 0.0939, 0.5824], ["Hf", 0.7402, 0.3141, 0.9746], ["O", 0.7791, 0.642, 0.0863], ["O", 0.8965, 0.6101, 0.3196], ["O", 0.6751, 0.8253, 0.5111], ["O", 0.1654, 0.583, 0.2296], ["O", 0.4749, 0.0804, 0.0668], ["O", 0.2184, 0.5181, 0.6747], ["Hf", 0.563, 0.7636, 0.64], ["O", 0.9254, 0.8819, 0.5236], ["O", 0.7285, 0.8088, 0.9347], ["Hf", 0.8254, 0.7313, 0.446], ["Hf", 0.0295, 0.9265, 0.6612], ["Hf", 0.2384, 0.6584, 0.7847], ["O", 0.7152, 0.4559, 0.8557], ["O", 0.514, 0.6409, 0.5065], ["O", 0.2507, 0.2042, 0.0002], ["Hf", 0.486, 0.4538, 0.8937], ["Hf", 0.9078, 0.4634, 0.4574], ["O", 0.8332, 0.237, 0.827], ["Hf", 0.1914, 0.3481, 0.7265], ["O", 0.3596, 0.3156, 0.7928], ["O", 0.559, 0.2831, 0.9176], ["Hf", 0.8818, 0.2454, 0.2322], ["O", 0.1696, 0.6812, 0.9614], ["O", 0.8781, 0.8388, 0.3049], ["O", 0.7553, 0.567, 0.505], ["O", 0.4123, 0.5967, 0.1895], ["Si", 0.9021, 0.1126, 0.8604], ["Hf", 0.5018, 0.278, 0.6655], ["O", 0.7288, 0.198, 0.1287], ["O", 0.0854, 0.4726, 0.4171], ["O", 0.4988, 0.1573, 0.5292], ["O", 0.059, 0.2751, 0.6164], ["O", 0.2746, 0.6417, 0.4596], ["Hf", 0.4958, 0.4024, 0.2006], ["O", 0.1108, 0.7898, 0.7613], ["O", 0.6792, 0.7111, 0.2824], ["Hf", 0.6242, 0.0091, 0.5238], ["Hf", 0.0883, 0.2711, 0.0175], ["O", 0.8949, 0.8616, 0.7808], ["O", 0.6581, 0.4272, 0.1029], ["O", 0.6465, 0.9005, 0.7311], ["O", 0.422, 0.823, 0.3329], ["O", 0.4545, 0.9139, 0.5777], ["O", 0.1891, 0.2514, 0.4151], ["O", 0.9965, 0.1231, 0.9683], ["O", 0.0576, 0.0683, 0.5083], ["O", 0.321, 0.0564, 0.3879], ["Hf", 0.1586, 0.3956, 0.2741], ["O", 0.5877, 0.501, 0.3171], ["Hf", 0.8571, 0.2359, 0.6224], ["Hf", 0.5053, 0.6736, 0.3228], ["O", 0.3356, 0.3777, 0.2959], ["Hf", 0.7444, 0.5416, 0.2275], ["O", 0.9091, 0.081, 0.2822], ["Hf", 0.2704, 0.5601, 0.0705], ["O", 0.0638, 0.2589, 0.2096], ["O", 0.5154, 0.4686, 0.7003], ["O", 0.6779, 0.3143, 0.6343], ["Hf", 0.6062, 0.0818, 0.1859], ["O", 0.7855, 0.0279, 0.885], ["O", 0.3902, 0.6931, 0.6968], ["Hf", 0.7963, 0.8136, 0.1397], ["O", 0.89, 0.2782, 0.4518], ["O", 0.8383, 0.4055, 0.2914], ["O", 0.6218, 0.0308, 0.3569], ["O", 0.0909, 0.3547, 0.8581], ["O", 0.9844, 0.6594, 0.5133], ["O", 0.9008, 0.3292, 0.0606], ["O", 0.5486, 0.6043, 0.9431], ["Hf", 0.0031, 0.7567, 0.9137], ["O", 0.5092, 0.236, 0.2696], ["O", 0.2514, 0.1698, 0.6261], ["Hf", 0.4015, 0.1532, 0.9275], ["O", 0.4873, 0.1245, 0.7538], ["O", 0.4007, 0.4179, 0.0506], ["Si", 0.1336, 0.1867, 0.5307], ["O", 0.2141, 0.9234, 0.6037], ["O", 0.9703, 0.0807, 0.7339], ["Si", 0.7578, 0.9019, 0.8285], ["O", 0.9528, 0.8354, 0.0588]]}, "run_times": ["r²SCAN and HSE06 on the channel's crystal in our DFT code (8 atoms): 55 s on 16 vCPUs (Intel Xeon).", "melt, quench and vibrations of the glass with PET-MAD, 6 runs (99 atoms): 1,576 to 2,757 s each on 4 vCPUs (AMD EPYC).", "r²SCAN relaxation of the glass in our DFT code, 6 runs (99 atoms): 158 to 299 s each on 16 vCPUs (AMD EPYC, Intel Xeon).", "levels of the glass in our DFT code, once with HSE06 and twice with dielectric-dependent PBE0, 6 runs (99 atoms): 419 to 753 s each on 16 vCPUs (AMD EPYC, Intel Xeon).", "melt and quench of the insulator on the channel with PET-MAD, 10 runs (233 atoms): 817 to 1,363 s each on 16 vCPUs (AMD EPYC, Intel Xeon).", "r²SCAN relaxation of the stack in our DFT code, 10 runs (233 atoms): 381 to 1,244 s each on 16 vCPUs (AMD EPYC, Intel Xeon)."]}